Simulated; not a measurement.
{"formula": "PdIrTe6", "space_group": "R-3", "property": "orbital make-up of the electronic states", "method": {"name": "r²SCAN+rVV10, with Löwdin's projections of the states", "program": "our DFT code", "known_error": "In our tests on 61 crystals, our DFT code and VASP agreed within 0.05 eV on a centre and 1 point on a share nine times in ten, but another choice of orbitals often changes a share by 10 to 60% of itself, and typically moves a centre by 0.1 eV, or by 0.3 for an early metal's d and 0.7 for a metal's p."}, "notes": ["Our DFT code projects the states on free atoms' orbitals, made orthogonal by Löwdin's method, and our own script averages over energy, so counts and shares are approximate.", "A shell's centre is the mean energy of the middle 80% of its filled states, over all its element's atoms, and its marks are the means around their 10% and 90% points. Its count includes its share of the bonds, so a formally empty shell has one too.", "Energies are from the Fermi level, and states are counted down to −12 eV, or −17 for Te 5s and Te 5p. A shell may have gaps between its marks, so its centre is a mean and needn't be a level. Weight in a distant band can pull a mark far out, and the centre too.", "Densities of states are of both spins, and are converged to about 5%, except beside narrow peaks and in dips. Those at the Fermi level are averaged over about 0.1 eV, so beside a steep edge they take in its tail.", "The rest of the states lies in shells that aren't named, such as most elements' outer s, or in no orbital, as between the atoms. Most metals' empty p shells aren't projected on, so their neighbours' counts and shares take in part of that weight.", "These states are calculated without spin–orbit coupling, which would split Ir 5d and Te 5p."], "values": {"filled_shells": {"Pd 4d": {"electrons_per_atom": 9.1, "centre_eV": -4.07, "lower_mark_eV": -5.7, "upper_mark_eV": -2.6}, "Ir 5d": {"electrons_per_atom": 8.0, "centre_eV": -3.41, "lower_mark_eV": -5.7, "upper_mark_eV": -1.5}, "Te 5s": {"electrons_per_atom": 1.9, "centre_eV": -11.69, "lower_mark_eV": -13.2, "upper_mark_eV": -6.8}, "Te 5p": {"electrons_per_atom": 4.0, "centre_eV": -3.52, "lower_mark_eV": -6.4, "upper_mark_eV": -0.9}}, "states_at_the_fermi_level_per_eV_per_atom": 0.49, "mean_states_per_eV_per_atom_in_ranges_from_the_fermi_level": {"−1.5 to 0 eV": 0.51, "−0.3 to 0 eV": 0.43, "0 to 0.3 eV": 0.45, "0 to 1.5 eV": 0.62}, "shares_at_the_fermi_level_percent": {"Te 5p": 73, "Ir 5d": 12, "Pd 4d": 8, "Te 5s": 5, "the rest": 3}, "states_at_the_fermi_level_per_eV_per_atom_of_its_element": {"Pd 4d": 0.3, "Ir 5d": 0.45, "Te 5s": 0.032, "Te 5p": 0.48}}, "structure": {"cell": {"a": 6.596, "c": 16.089}, "sites": [["Pd", "3a", 0, 0, 0], ["Ir", "3b", 0, 0, 0.5], ["Te", "18f", 0.0082, 0.3044, 0.2507]], "relaxed_in": "r²SCAN+rVV10", "starting_structure": "a calculated one from the Alexandria database"}, "ground_state": {"method": "r²SCAN+rVV10", "program": "our DFT code", "energy_above_hull_meV_per_atom": 87, "magnetic_order": "none"}, "notes_on_the_results": {"notes": ["Within 1.5 eV of the Fermi level the density of states, per eV and atom and averaged over about 0.1 eV, is highest (0.88) at +0.95 eV. Within 1.5 eV of the Fermi level it is lowest (0.34) at −0.35 eV."]}, "run_times": {"this_property": ["Our DFT code, r²SCAN+rVV10 single point with density of states (8 atoms, 7×7×7 k-mesh, 12×12×12 k-mesh for the density of states): 24 s on 16 vCPUs (AMD EPYC)."]}}